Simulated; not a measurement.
{"formula": "RuSe2", "space_group": "Pa-3", "property": "elastic stiffness", "method": {"name": "r²SCAN, from the stresses under strains of about 1% with the atoms relaxed, at 0 K", "program": "dft", "known_error": "In our tests of r²SCAN on semiconductors and insulators without moments, the bulk modulus was typically 6% from the measured one (167 crystals), and the shear modulus 4%, mostly too high (57)."}, "notes": ["The constants are the independent ones, in Voigt's notation.", "The first three moduli are a polycrystal's, as Hill's means of Reuss's and Voigt's bounds, and they give the sound speeds and the Debye temperature. The hydrostatic bulk modulus is a single crystal's, in the limit of zero pressure. The minimum conductivity is Cahill's estimate of what vibrations alone would carry in the same solid fully disordered, at high temperature, and isn't the crystal's.", "An elastically stable crystal can still have unstable vibrations."], "values": {"bulk_modulus_GPa": 149, "shear_modulus_GPa": 103, "young_modulus_GPa": 252, "poisson_ratio": 0.22, "elastically_stable": true, "elastic_constants_GPa": {"C11": 335, "C12": 56.3, "C44": 84.6}, "density_g_per_cm3": 8.08, "hydrostatic_bulk_modulus_GPa": 149, "bulk_modulus_bounds_GPa": [149, 149], "shear_modulus_bounds_GPa": [100, 106], "universal_anisotropy_index": 0.3, "bulk_over_shear_modulus": 1.44, "young_moduli_along_x_y_z_GPa": [319, 319, 319], "linear_compressibilities_along_x_y_z_per_TPa": [2.24, 2.24, 2.24], "longitudinal_sound_speed_km_per_s": 5.96, "transverse_sound_speed_km_per_s": 3.58, "mean_sound_speed_km_per_s": 3.96, "debye_temperature_K": 452, "minimum_lattice_thermal_conductivity_W_per_m_K": 1.1}, "measured": ["Measured: density 8.25 g/cm³ (pyrite)."], "structure": {"cell": {"a": 5.971}, "sites": [["Ru", "4a", 0, 0, 0], ["Se", "8c", 0.3803, 0.3803, 0.3803]], "relaxed_in": "r²SCAN", "starting_structure": "a measured one from the Crystallography Open Database"}, "ground_state": {"method": "r²SCAN", "program": "dft", "energy_above_hull_meV_per_atom": 0, "magnetic_order": "none"}, "notes_on_the_results": {"notes": ["The remaining notes are on the crystal's structure and ground state.", "At its size, the gap in r²SCAN is typically 20 to 40% too narrow, by our tests, and can be under half the real one."]}, "run_times": {"this_property": ["r²SCAN relaxation in a fixed cell for the elastic constants, 2 runs (12 atoms, 250 k-points, 4 steps): 44 to 65 s each on 16 vCPUs (AMD EPYC)."]}}